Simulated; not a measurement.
{"formula": "Hg7InS6Cl5", "space_group": "P-1", "property": "the band gap in LAK, TASK, mTASK or HLE17, semilocal stand-ins for a hybrid", "method": {"name": "a meta-GGA made for gaps, starting from the crystal as relaxed in r²SCAN+rVV10", "program": "VASP 6.6.1", "settings": {"functional": "TASK"}, "run_in": "TASK", "in_general": "Each meta-GGA is self-consistent on the ground state's structure and magnetic order, without spin–orbit coupling. Against measured gaps, our mean signed errors for s–p semiconductors and for insulators over 4.5 eV were: TASK +0.1 and −0.5 eV, mTASK +0.4 and +0.5, LAK −0.2 and −2.4, HLE17 −0.3 and −1.7, and r²SCAN −0.6 and −2.5. All were low for oxides with empty d shells, and TASK averaged −0.7 in oxides and fluorides. VASP gives the levels, and our own scripts find the band edges. Any check in GPAW calls Libxc through a wrapper of our own for LAK and HLE17, and makes some of its PAW files afresh."}, "values": {"band_gap_in_TASK_in_eV": 2.53, "excess_of_the_least_direct_gap_over_the_band_gap_in_TASK_in_eV": 0.02}, "structure": {"cell": {"a": 7.41, "b": 10.382, "c": 13.747, "alpha": 108.74, "beta": 104.99, "gamma": 93.9}, "sites": [["Hg", "1a", 0, 0, 0], ["Hg", "1h", 0.5, 0.5, 0.5], ["Hg", "2i", 0.0277, 0.3893, 0.663], ["Hg", "2i", 0.2147, 0.368, 0.9444], ["Hg", "2i", 0.2887, 0.1239, 0.5617], ["Hg", "2i", 0.3125, 0.7139, 0.9404], ["Hg", "2i", 0.3703, 0.9571, 0.23], ["Hg", "2i", 0.3762, 0.4589, 0.2306], ["In", "2i", 0.1185, 0.8624, 0.6763], ["S", "2i", 0.0432, 0.4995, 0.8512], ["S", "2i", 0.1292, 0.2899, 0.5064], ["S", "2i", 0.1307, 0.8324, 0.0657], ["S", "2i", 0.3609, 0.6249, 0.3924], ["S", "2i", 0.3672, 0.2696, 0.0732], ["S", "2i", 0.396, 0.9311, 0.6015], ["Cl", "2i", 0.0261, 0.9215, 0.3282], ["Cl", "2i", 0.1372, 0.2059, 0.2489], ["Cl", "2i", 0.2611, 0.6454, 0.6687], ["Cl", "2i", 0.3226, 0.9748, 0.8674], ["Cl", "2i", 0.4829, 0.3191, 0.8301]], "relaxed_in": "r²SCAN+rVV10", "starting_structure": "a measured one from the Crystallography Open Database"}, "notes_on_the_results": {"notes": ["Band gap in TASK, by VASP, on the structure that r²SCAN+rVV10 gave: 2.53 eV, indirect, from the zone-boundary point k = (0, 0.5, −0.5) to Γ. The least direct gap is 2.55 eV, at Γ. Here k is in the reciprocal axes of the conventional cell.", "Band gap in r²SCAN+rVV10 itself, by our DFT code in the ground state: 1.86 eV, indirect, from the zone-boundary point k = (0, 0.5, −0.5) to Γ."]}, "run_times": {"this_calculation": ["VASP, TASK ground state and band-edge search (38 atoms, 12 k-points): 4.1 h on 16 vCPUs (AMD EPYC)."]}}